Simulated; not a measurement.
{"property": "capture of carriers at a defect's level", "host": "rutile SnO₂", "formula": "SnO2", "space_group": "P4_2/mnm", "defect": "Re on a site of Sn", "symbol": "Re_Sn", "level": "(+3/+2)", "series": ["Capture at the levels of Re_Sn in rutile SnO₂", "Capture at the (+3/+2) level of Re_Sn in rutile SnO₂, alone and with a neighbouring defect", "Capture at the (+3/+2) level of defects on a site of Sn in rutile SnO₂", "Capture at the (+3/+2) level of Re on a cation's site, in several hosts"], "method": "Every value is calculated by DFT, and not measured, in our plane-wave PAW DFT code. Each is under its method's name: the screened hybrid HSE06; DD-r²SCAN, which is r²SCAN with a share of 1/ε∞ = 0.243 of unscreened exact exchange; the middle-range hybrid HISS; or plain r²SCAN, whose gap is too narrow. The cell has 120 sites, on r²SCAN's lattice, with one mean-value k-point and smooth cutoffs centred on 510 eV (HSE06 and HISS) and 540 eV (DD-r²SCAN and r²SCAN). Each charge's start came from a search of many sites, shapes and spins in r²SCAN and HSE06. HSE06 relaxed those starts. To find two states that a downhill path joins, one charge's structure is then given the other charge and relaxed. Each method relaxed both states at those spins, and followed each along the line through the minima, with closed shells kept unpolarised. Lower electronic states were searched for at both minima's structures, and not at the other points. The points take a looser SCF tolerance than the default, which moved a test's energy by under 0.2 meV. Where the carrier leaves its orbital on the defect, the difference of the two curves is extended as a straight line. Levels have Kumagai and Oba's correction (Phys. Rev. B 89, 195205), and count from that method's own band edges. The ions beyond the cell are added, as a second vibration that a point charge displaces, to the relaxation energies, Huang–Rhys factors, light, barriers and cross-sections. Cross-sections follow Alkauskas, Yan and Van de Walle (Phys. Rev. B 90, 075202), on each method's anharmonic curves. All take HSE06's electron–phonon coupling with the bands within 26 meV of the edge, uncorrected for the cell's charge, and a point charge's Sommerfeld factor at HSE06's harmonic mean mass. That analysis is by our own code. There is no spin–orbit coupling, dispersion term, vibrational entropy or narrowing of the gap by vibrations.", "lab_check": {"result": "This kind missed most of the marks that were set before it was compared with measurements. Only its levels passed. The figures are HSE06's, mostly for Si, Ge and GaN, and no gate oxide or silicon nitride was checked.", "levels": "Passed in HSE06 and DD-r²SCAN, and missed in the other two. 55 of 57 were found, and missed by 0.13 eV on average (10% of the gap), and by up to 0.67. DD-r²SCAN's missed by 0.13, HISS's by 0.18 and r²SCAN's by 0.28. Differences within a host missed by 0.14 eV, which is 90% of their mean size, though those over 0.2 eV had the right sign in 93% of pairs. The only three in oxides (Ga₂O₃ and ZnO) were all about 0.4 eV too shallow (34 to 71% of their depth). HSE06's gaps of GaN and AlN are 8% too narrow, and the other hybrids' 5 to 16% too wide. Oxides' gaps may be further off.", "relaxation_energies": "Missed. 20 were too large by 0.17 eV on average (53% of the measured mean), as an offset and not a factor, and the other hybrids' were larger still. In GaN about 0.07 eV of that comes from how the measured ones are defined. Changes within a host were good to 28%, and those over 0.1 eV had the right sign in 96% of pairs. Ten phonon energies were 37% too low, largely as they leave out the ions beyond the cell.", "light": "Missed. All 16 energies were too low, by 0.45 eV on average (17%; DD-r²SCAN's missed by 12% and HISS's by 11%) and by up to 1.3 in ZnO, though changes over 0.2 eV within a host all had the right sign. Ten widths in GaN were within 11% on average, but their order was unreliable.", "cross_sections": "Missed badly. 30 of 44 got a value. The 16 that release under three times their relaxation energy were off by a median factor of 10, and by up to 10⁵. The other 14 were off by a median factor of about 6,000, and by up to 10¹⁰ or more, nearly all too low, as were all 7 at attractive centres.", "barriers": "Missed. The cross-sections' own had a value for only 11, which missed by 0.02 eV on average, or as much as their size. Of the 16 classical barriers on the curves, 8 were under 0.1 eV, and the rest were 0.12 to 2.3 eV. So a high barrier or a small cross-section here doesn't show that the real capture is slow."}, "known_error": "A random sample, of 69 levels of 25 defects, was repeated in HSE06 in a cell about twice as large, at one k-point. In gaps over 2 eV the levels moved by 0.3% of the gap on average, the relaxation energies by 1.5% of their mean and the barriers by 5% of theirs. In narrower gaps those were 1.3%, 7% and 27%, the last mostly in a few cases. Cross-sections typically moved under twofold, but at worst by over 10⁵ (in Ge). By the later, fuller set of those repeats, about one in nine distances between the minima, and one in seven Huang–Rhys factors, moved by 10% or more. Searching 26 crossings in all coordinates changed their barriers by about 20% of their mean, and lowered 5 by over 0.1 eV. In a small cell, VASP's HSE06 repeated 172 sums of the two relaxation energies to 0.3% of their mean in the wider gaps, and to 0.5% in the narrower. In one more it ended in another electronic state, and was 55% higher. A barrier that rests on an extended curve is rough. Searching 47 defects again, with three times the random moves, found a state that was over 0.1 eV lower at 5 of their 154 stable charges (3%), all in oxides.", "definitions": "Q is the mass-weighted distance along the straight line from the higher charge's minimum (x = 0) to the lower's (x = 1). A charge's relaxation energy is its energy at the other's structure above its own minimum. Its phonon energy is from the cell's curvature along Q about that minimum, and its Huang–Rhys factor counts the phonons in its relaxation. A barrier on the curves is the least classical energy at which the two states meet, with the carrier at its band's edge. Tunnelling or a crossing off the line can make a real activation energy far lower, and a repulsive centre's field adds to it. Marcus's is (released − λ)²/4λ, for the mean relaxation energy λ, where the two are within twofold. A capture is inverted if it releases more than the final charge's relaxation energy. Light's energies are vertical ones, between the level and that band's edge. They're given where they lie in the gap and both charges keep the carrier on the defect, and don't show that it glows. A width is at half height, for a Gaussian. It takes one vibration along the line for all those in the cell, and so is narrower than they would give wherever soft and stiff ones both take part. A cross-section is for direct capture by many phonons alone, into one final structure, and is the coefficient over √(3kT/m), with the density-of-states mass. It leaves out capture through excited or hydrogen-like states, other vibrations, Auger capture and light, so a real one can be far larger. The carrier is taken to be in its band, though many oxides trap holes by themselves. A host's atom between the sites, with an empty site beside it, has sometimes just swung aside by about 1 Å, with its bonds whole. A small v is a vacancy.", "notes_with_values_in_HSE06_unless_they_name_another_method": ["Some of these results are doubtful; see the notes after them."], "band_gap_eV": {"HSE06": 2.86, "DD-r²SCAN": 3.99, "HISS": 4.05, "r²SCAN": 1.78}, "level_above_valence_band_eV": {"HSE06": 0.45, "DD-r²SCAN": 0.8, "HISS": 0.75, "r²SCAN": -0.19}, "distance_between_the_minima_u½Å": {"HSE06": 2.23, "DD-r²SCAN": 2.29, "HISS": 2.41, "r²SCAN": 1.99}, "longest_move_of_an_atom_Å": {"HSE06": 0.1, "DD-r²SCAN": 0.11, "HISS": 0.11, "r²SCAN": 0.09}, "part_of_each_relaxation_energy_from_ions_beyond_the_cell_eV": 0.28, "states": [{"charge": 3, "net_spin_μB": 0, "structure_in_HSE06": "One Re lies on a 6-fold site of Sn, with 6 O at 1.86 to 1.91 Å.", "relaxation_energy_eV": {"HSE06": 0.88, "DD-r²SCAN": 0.95, "HISS": 1.02, "r²SCAN": 0.75}, "phonon_energy_meV": {"HSE06": 32, "DD-r²SCAN": 33, "HISS": 33, "r²SCAN": 32}, "Huang_Rhys_factor": {"HSE06": 22.0, "DD-r²SCAN": 24.0, "HISS": 26.0, "r²SCAN": 18.0}}, {"charge": 2, "net_spin_μB": 1, "structure_in_HSE06": "One Re lies on a 6-fold site of Sn, with 6 O at 1.89 to 1.93 Å.", "relaxation_energy_eV": {"HSE06": 0.92, "DD-r²SCAN": 0.99, "HISS": 1.06, "r²SCAN": 0.8}, "phonon_energy_meV": {"HSE06": 33, "DD-r²SCAN": 34, "HISS": 34, "r²SCAN": 33}, "Huang_Rhys_factor": {"HSE06": 23.0, "DD-r²SCAN": 25.0, "HISS": 27.0, "r²SCAN": 19.0}}], "electron_capture": {"reaction": "Re_Sn(+3) + e⁻ → Re_Sn(+2)", "centre": "attractive", "energy_released_eV": {"HSE06": 2.42, "DD-r²SCAN": 3.19, "HISS": 3.3, "r²SCAN": 1.96}, "Marcus's_barrier_eV": {"HSE06": 0.63, "DD-r²SCAN": 1.26, "HISS": 1.23, "r²SCAN": 0.46}, "emitted_light_eV": {"HSE06": 1.5, "DD-r²SCAN": 2.2, "HISS": 2.24, "r²SCAN": 1.17}, "its_width_at_0_K_eV": {"HSE06": 0.49, "DD-r²SCAN": 0.51, "HISS": 0.52, "r²SCAN": 0.47}, "doubts_on_the_cross_section": "An attractive centre often captures much faster through its hydrogen-like states.", "direct_multiphonon_cross_section_at_300_K_cm²": {"HSE06": 4.2e-20, "DD-r²SCAN": "under 1e-24", "HISS": "under 1e-24", "r²SCAN": 2.2e-18}, "in_HSE06": {"coupling_eV_per_u½Å": 0.017, "coupling_taken_at": "Re_Sn(+2)", "Sommerfeld_factor_at_300_K": 21.0, "coefficient_at_300_K_cm³_per_s": 1e-12, "cross_section_cm²": {"150 K": 7.7e-21, "450 K": 2.8e-19}, "its_activation_energy_near_300_K_eV": 0.1}}, "hole_capture": {"reaction": "Re_Sn(+2) + h⁺ → Re_Sn(+3)", "centre": "repulsive", "energy_released_eV": {"HSE06": 0.45, "DD-r²SCAN": 0.8, "HISS": 0.75, "r²SCAN": -0.19}, "barrier_on_the_curves_eV": {"HSE06": 0.06, "DD-r²SCAN": 0.01, "HISS": 0.02}, "Marcus's_barrier_eV": {"HSE06": 0.06, "DD-r²SCAN": 0.01, "HISS": 0.02, "r²SCAN": 0.3}, "absorbed_light_that_frees_the_carrier_eV": {"HSE06": 1.36, "DD-r²SCAN": 1.79, "HISS": 1.81, "r²SCAN": 0.61}, "doubts_on_the_cross_section": "A point charge overstates the repulsion of so heavy or weakly screened a carrier.", "direct_multiphonon_cross_section_at_300_K_cm²": {"HSE06": 5.6e-24, "DD-r²SCAN": 4e-23, "HISS": 2.7e-23, "r²SCAN": "under 1e-24"}, "its_range_among_the_hybrids_in_decades": 0.9, "in_HSE06": {"coupling_eV_per_u½Å": 0.0015, "coupling_taken_at": "Re_Sn(+3)", "Sommerfeld_factor_at_300_K": 1.8e-06, "coefficient_at_300_K_cm³_per_s": 5.6e-17, "cross_section_cm²": {"150 K": "under 1e-24", "450 K": 4.8e-23}, "its_activation_energy_near_300_K_eV": 0.15}}, "agreement_between_methods": {"the_level_lies": {"in the gap's lower half": "HSE06, DD-r²SCAN and HISS", "outside the gap": "r²SCAN"}, "the_lower_barrier_on_the_curves_is": {"the hole's": "HSE06, DD-r²SCAN, HISS and r²SCAN"}, "the_electron's_capture_is": {"inverted": "HSE06, DD-r²SCAN, HISS and r²SCAN"}, "the_hole's_capture_is": {"not inverted": "HSE06, DD-r²SCAN, HISS and r²SCAN"}, "range_of_λ_among_the_hybrids_as_percent_of_its_mean": 14}, "atoms_in_HSE06": {"orbital_that_takes_the_carrier": "By Löwdin's projections at x = 0.5 and one k-point, which can make like atoms differ, it has 58% on Re1 (mostly d), and 2% on the half of the atoms that is furthest from the defect.", "bonds_and_near_distances_that_change_most_Å_from_+3_to_+2": ["Sn1–O1 2.244 → 2.137", "Sn2–O2 2.243 → 2.138", "Sn2–O3 2.243 → 2.138", "Sn1–O4 2.242 → 2.137", "Sn4–O1 2.246 → 2.170", "Sn3–O3 2.246 → 2.170"], "columns": "atom | place at x = 0, in Å from the defect's middle | move to x = 1, in Å | moments at x = 0 and 1, in μB | Bader charges likewise", "nearest_atoms": ["Re1 | 0.00 0.00 0.00 | 0.00 0.00 0.00 | 0.00 0.77 | 3.25 3.01", "O1 | -0.88 -0.88 -1.38 | 0.00 0.00 -0.10 | 0.00 0.03 | -1.12 -1.19", "O2 | 0.88 0.88 1.38 | 0.00 0.00 0.10 | 0.00 0.03 | -1.12 -1.19", "O3 | -0.88 -0.88 1.38 | 0.00 0.00 0.10 | 0.00 0.03 | -1.12 -1.19", "O4 | 0.88 0.88 -1.38 | 0.00 0.00 -0.10 | 0.00 0.03 | -1.13 -1.19", "O5 | -1.36 1.34 0.00 | 0.02 -0.01 0.00 | 0.00 -0.01 | -1.17 -1.17", "O6 | 1.36 -1.34 0.00 | -0.02 0.01 0.00 | 0.00 -0.01 | -1.17 -1.17", "Sn1 | 0.00 0.00 -3.25 | 0.00 0.00 0.03 | 0.00 0.03 | 2.62 2.62", "Sn2 | 0.00 0.00 3.25 | 0.00 0.00 -0.03 | 0.00 0.03 | 2.62 2.62", "Sn3 | -2.46 -2.46 1.59 | 0.05 0.05 0.00 | 0.00 0.01 | 2.63 2.63", "Sn4 | -2.46 -2.46 -1.59 | 0.05 0.05 0.00 | 0.00 0.01 | 2.63 2.63"]}, "curves_in_HSE06": {"columns": "x | Q in u½Å | the cell's energy in eV above its own minimum, of Re_Sn(+3) | of Re_Sn(+2). Brackets mark a point that the curve leaves out, as one charge's electrons are changing their state there or before it, and a dash one that wasn't obtained.", "points": ["-1.93 | -4.31 | 2.620 | –", "-1.44 | -3.22 | 1.415 | (3.701)", "-0.96 | -2.15 | 0.611 | 2.454", "-0.48 | -1.07 | 0.145 | 1.389", "0.00 | 0.00 | 0.000 | 0.638", "0.25 | 0.56 | 0.039 | 0.360", "0.50 | 1.12 | 0.154 | 0.160", "0.75 | 1.68 | 0.343 | 0.040", "1.00 | 2.23 | 0.604 | 0.000", "1.47 | 3.28 | 1.283 | 0.143", "1.95 | 4.36 | 2.230 | 0.607", "2.44 | 5.45 | (3.258) | 1.410", "2.94 | 6.56 | – | 2.613"]}, "host_crystal": {"primitive_cell_Å": ["0.0000 0.0000 3.2007", "4.7596 0.0000 0.0000", "0.0000 4.7596 0.0000"], "supercell_matrix": [[-2, 2, -1], [2, -1, -2], [-2, -2, 1]], "nearest_image_Å": 12.4, "means_over_directions_in_r²SCAN": {"optical_permittivity": 4.12, "static_permittivity": 11.2, "mean_longitudinal_optical_phonon_meV": 79}, "masses_of_one_band_and_valley_in_HSE06": {"electron": {"density_of_states": 0.23, "harmonic_mean": 0.23}, "hole": {"density_of_states": 1.4, "harmonic_mean": 1.4}}}, "notes_on_the_results": {"notes_with_values_in_HSE06_unless_they_name_another_method": ["In r²SCAN the level lies outside the gap, so one of the two charges would give up its carrier to a band."]}, "run_times": ["HSE06 relaxation and search for lower electronic states in our DFT code, 3 runs (120 atoms): 22 to 34 s each on one H100.", "HSE06 in our DFT code: both charges' relaxations, the points of both curves, and the searches for lower electronic states (120 atoms): 162 s on one H100.", "HSE06 relaxation of the perfect supercell, and band edges in the primitive cell, in our DFT code (120 atoms): 16 s on one H200.", "HSE06 electron–phonon couplings with the band edges in our DFT code (120 atoms): 97 s on one H100.", "DD-r²SCAN in our DFT code: both charges' relaxations, the points of both curves, and the searches for lower electronic states (120 atoms): 217 s on one H100.", "DD-r²SCAN relaxation of the perfect supercell, and band edges in the primitive cell, in our DFT code (120 atoms): 12 s on one H200.", "HISS in our DFT code: both charges' relaxations, the points of both curves, and the searches for lower electronic states (120 atoms): 260 s on one H100.", "HISS relaxation of the perfect supercell, and band edges in the primitive cell, in our DFT code (120 atoms): 22 s on one H200.", "r²SCAN in our DFT code: both charges' relaxations, the points of both curves, and the searches for lower electronic states (120 atoms): 661 s on 32 vCPUs (AMD EPYC 9755).", "r²SCAN relaxation of the perfect supercell, and band edges in the primitive cell, in our DFT code (120 atoms): 14 s on 32 vCPUs (Intel Xeon)."]}